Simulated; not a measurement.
{"formula": "Ti5Ir6Al", "space_group": "Immm", "property": "electric field gradients and quadrupole couplings", "method": {"name": "r²SCAN", "program": "dft", "known_error": "In our tests on 74 crystals, none a known magnet or with a U, 83 quadrupole couplings lay typically 10% from the measured ones, but small ones can be far off, and in four salts with nearly degenerate d orbitals Fe's Mössbauer splittings were mostly 1.6 to 3 times too large."}, "notes": ["Spin–orbit coupling is left out, which can move the gradients at and beside Ir. In our tests it moved some heavy elements' by next to nothing, and Bi's in Bi₂Se₃ by over half.", "The gradients are those of the magnetic state, whose order, uneven filling of the orbitals or slight distortion can give a site a gradient or an asymmetry that the structure's symmetry forbids. An NQR line leaves out the hyperfine field of that order, which would split it.", "The remaining notes are on the crystal's structure and ground state.", "r²SCAN can give a metal moments that are too large, or that the real one lacks, and can choose the wrong order."], "caution": "Some of these results are doubtful; see the notes after them.", "values": {"sites": null}, "structure": {"cell": {"a": 4.16, "b": 6.833, "c": 12.354}, "sites": [["Ti", "2a", 0, 0, 0], ["Ti", "4i", 0, 0, 0.3252], ["Ti", "4j", 0.5, 0, 0.1516], ["Ir", "4h", 0, 0.2267, 0.5], ["Ir", "8l", 0, 0.264, 0.1676], ["Al", "2d", 0.5, 0, 0.5]], "relaxed_in": "r²SCAN", "starting_structure": "a calculated one from the Alexandria database"}, "ground_state": {"method": "r²SCAN", "program": "dft", "energy_above_hull_meV_per_atom": 0, "magnetic_order": "antiferromagnetic"}, "notes_on_the_results": {"notes": ["The gradients are for atoms at rest. Vzz is the tensor's principal value of largest size, in 10²¹ V/m², and η its asymmetry. C_Q is the size of eQVzz/h, for ¹⁹¹Ir, which has spin 3/2 and Q = +816 mb (Stone, IAEA, INDC(NDS)-0833, 2021). A site's number counts its element's sites in the structure's order. None is given as a value, since a gradient at Ir didn't settle.", "The gradient at Ir1 didn't settle, since its Vzz of about +1.65 changes by 0.60 on a coarser mesh of k-points.", "At Ir2, Vzz = +13.4 along b and η = 0.08, so ¹⁹¹Ir has C_Q = 265 MHz and its NQR line at 133 MHz.", "By Löwdin's projections, Ir2's d orbitals hold 8.01 electrons, and dxy + dx²−y² − (dxz + dyz)/2 − dz² is −0.07, with z along the axis of Vzz. These counts move charge from anions to cations, so they compare only between sites with like neighbours, and to about 0.03 electron. A positive imbalance makes Vzz more positive, but uneven p orbitals, which aren't counted, often outweigh it.", "Vzz at other sites: Ti1 +1.55, Ti2 −1.19, Ti3 +1.54, Al −0.65.", "At another element's site that isn't called unsure, a coarser mesh of k-points may change the gradient by up to a quarter, or by 0.04 × 10²¹ V/m² where it is small."]}, "run_times": {"this_property": ["r²SCAN single point with electric field gradients (24 atoms, 560 k-points, spin-polarised, 800 eV cutoff): 2.6 min on 32 vCPUs (AMD EPYC).", "r²SCAN single point with electric field gradients (24 atoms, 270 k-points, spin-polarised, 800 eV cutoff): 3.4 min on 16 vCPUs (AMD EPYC).", "r²SCAN single point (24 atoms, 240 k-points, spin-polarised): 74 s on 16 vCPUs (AMD EPYC).", "Together these used 2.6 vCPU-hours."]}}